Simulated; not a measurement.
{"formula": "EuRh2P2", "space_group": "I4/mmm", "property": "pair of antisites", "of": {"defect": "Eu and Rh on each other's sites", "charge": 0}, "method": {"name": "r²SCAN supercell, relaxed in a fixed cell", "program": "dft", "known_error": "It wasn't checked against measurement; in our tests larger cells changed it by up to 0.52 eV, and may change it by more where the two atoms aren't neighbours or leave their sites."}, "notes": ["Two nearby atoms of unlike elements, from among Eu and Rh, were exchanged in an antiferromagnetic supercell of 80 atoms that repeats every 11.4 Å, and all atoms were relaxed in the fixed cell.", "The remaining notes are on the crystal's structure and ground state.", "A real form can lie above another if it is made at high pressure or temperature. DFT can also misrank two forms, as r²SCAN puts rutile above anatase, and hcp Co above bcc.", "r²SCAN can make the volume of a compound of divalent Eu 5% too small.", "r²SCAN puts europium's filled 4f states too high, which often closes a gap.", "r²SCAN can choose the wrong magnetic order in a metal."], "structure": {"cell": {"a": 4.014, "c": 9.911}, "sites": [["Eu", "2a", 0, 0, 0], ["Rh", "4d", 0, 0.5, 0.25], ["P", "4e", 0, 0, 0.3846]], "relaxed_in": "r²SCAN", "starting_structure": "a calculated one from the Materials Project"}, "values": {"energy_to_exchange_two_nearby_atoms_eV": 4.66}, "ground_state": {"method": "r²SCAN", "program": "dft", "energy_above_hull_meV_per_atom": 70, "magnetic_order": "antiferromagnetic"}, "notes_on_the_results": {"notes": ["The cheapest pair is Eu–Rh (3.19 Å), whose exchange takes 4.66 eV.", "The mean distance to the atoms that were nearest to each site goes from 3.12 to 3.26 Å with Rh on Eu's site (1 Eu, 7 Rh and 8 P, which end at 2.43 to 4.05 Å) and from 2.41 to 2.69 Å with Eu on Rh's site (4 P, which end at 2.62 to 2.84 Å). Those atoms are each site's nearest before the swap, and needn't be so afterwards. The distances that shorten by 0.4 Å or more, to under 3.6 Å, are 1 Eu–Rh from 4.01 to 3.00 Å, 4 P–Rh from 3.06 to 2.45 Å and 2 Rh–Rh from 3.19 to 2.78 Å. One Rh atom moves by 1.1 Å.", "The exchanged atoms' moments: Eu +6.5 μB, against +6.6 on its own site. Each is counted in a sphere whose size follows the atom's shortest bond, so part of a change can come from that. It has a net moment of 0.18 μB.", "A learned potential (PET-OMat) finds that Eu–Rh (3.19 Å) goes back, so DFT started that pair from the undistorted crystal. Also relaxed: Eu–Rh (5.13 Å) from a pushed guess, 0.17 eV higher; Eu–Rh (5.13 Å) from its first guess, 0.23 eV higher.", "The remaining notes are on the crystal's structure and ground state.", "The crystal lies 70 meV per atom above another structure of this formula, one built by analogy with a form of EuIr₂P₂, in space group P3_221."]}, "run_times": {"this_property": ["The learned potential PET-OMat, relaxations of a supercell with an antisite pair, 2 runs (80 atoms, 1 defect position): 39 to 63 s each on 16 vCPUs (Intel Xeon).", "r²SCAN relaxation in a fixed cell, 5 runs (80 atoms, 16 k-points, spin-polarised): from 6.0 min (4 steps) to 7.6 min (9 steps) on 16 vCPUs, summing to 35 min.", "r²SCAN single point, 11 runs (spin-polarised): from 30 s (10 atoms, 1,000 k-points) to 17 min (80 atoms, 5×5×5 k-mesh) on 16 vCPUs, summing to 50 min.", "r²SCAN single point (10 atoms, 128 k-points, spin-polarised): 13 s on 4 vCPUs (Intel Xeon).", "r²SCAN single point, 2 runs (80 atoms, 5×5×5 k-mesh, spin-polarised): 10 to 31 min each on 32 vCPUs.", "Together these used 46 vCPU-hours.", "Its runs, timed or not, include those on the perfect crystal."]}}